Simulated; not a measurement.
{"formula": "C13H13N5S", "space_group": "P-1", "property": "relaxed structure and formation energy", "method": {"name": "r²SCAN+rVV10", "program": "dft", "known_error": "On molecular and organic crystals with hydrogen in our tests, none with a Hubbard U, it put 14 formation energies 0.1 eV per atom below their measured enthalpies, and made volumes 5% too small, on average. Its competing phases and elements may have used any of our builds. Put on one zero, their energies agreed within 0.13 meV per atom in nine of ten, but about one magnetic run in fifty ended in another state."}, "notes": ["The hull is built from a list of measured and predicted phases of these elements, in the same method. Most of those were relaxed by a learned potential and then loosely by DFT, which in a few left the potential's cell as it was.", "The formation energy leaves out zero-point energy, which matters with so much hydrogen, and in our tests those of compounds rich in N–H bonds lay 0.06 to 0.19 eV per atom below their measured enthalpies.", "The cohesive energy is relative to free atoms, and not to free molecules.", "An organic compound can lie far above the hull and still keep, since its bonds change only over high barriers.", "The groups are judged by their atoms' distances, and leave out bonds to metals.", "A label such as C1 counts that element's sites, in the structure's order.", "The formation energy is relative to graphite, H₂ molecules, N₂ molecules and orthorhombic S₈.", "Our list of phases has no other structure of this formula, so none was compared.", "In a crystal of molecules, the gap in r²SCAN+rVV10 was typically 35 to 45% narrower than by G₀W₀ in our tests."], "structure": {"cell": {"a": 7.452, "b": 7.724, "c": 11.913, "alpha": 76.22, "beta": 75.11, "gamma": 79.78}, "sites": [["C", "2i", 0.0509, 0.0681, 0.1654], ["C", "2i", 0.0582, 0.1503, 0.2564], ["C", "2i", 0.1032, 0.16, 0.0497], ["C", "2i", 0.1179, 0.3176, 0.2287], ["C", "2i", 0.174, 0.3965, 0.1085], ["C", "2i", 0.193, 0.2911, 0.536], ["C", "2i", 0.2047, 0.3101, 0.6515], ["C", "2i", 0.3042, 0.7281, 0.3527], ["C", "2i", 0.3127, 0.6517, 0.9677], ["C", "2i", 0.3775, 0.6776, 0.7593], ["C", "2i", 0.3836, 0.8153, 0.951], ["C", "2i", 0.4429, 0.8393, 0.7395], ["C", "2i", 0.4457, 0.9087, 0.8377], ["H", "2i", 0.0052, 0.9367, 0.1846], ["H", "2i", 0.0176, 0.0839, 0.3485], ["H", "2i", 0.0467, 0.3139, 0.5293], ["H", "2i", 0.0988, 0.1057, 0.9746], ["H", "2i", 0.1247, 0.3873, 0.296], ["H", "2i", 0.2508, 0.1554, 0.5224], ["H", "2i", 0.2726, 0.3878, 0.4677], ["H", "2i", 0.2597, 0.6114, 0.1479], ["H", "2i", 0.2598, 0.4671, 0.888], ["H", "2i", 0.3705, 0.6118, 0.6901], ["H", "2i", 0.3845, 0.8637, 0.0289], ["H", "2i", 0.4932, 0.9114, 0.6502], ["H", "2i", 0.497, 0.0369, 0.8233], ["N", "2i", 0.1651, 0.3203, 0.0211], ["N", "2i", 0.2106, 0.3248, 0.7447], ["N", "2i", 0.2455, 0.5595, 0.0781], ["N", "2i", 0.3029, 0.6821, 0.2656], ["N", "2i", 0.3135, 0.5889, 0.8708], ["S", "2i", 0.302, 0.7894, 0.4747]], "relaxed_in": "r²SCAN+rVV10", "before_relaxation": {"source": "a measured one from the Crystallography Open Database", "space_group": "P-1", "cell": {"a": 7.545, "b": 7.879, "c": 11.99, "alpha": 76.85, "beta": 75.21, "gamma": 81.37}, "sites": [["C", "2i", 0.0564, 0.0771, 0.1635], ["C", "2i", 0.0665, 0.1585, 0.2535], ["C", "2i", 0.1073, 0.1658, 0.0486], ["C", "2i", 0.1275, 0.3226, 0.2252], ["C", "2i", 0.1812, 0.3996, 0.1057], ["C", "2i", 0.1994, 0.2936, 0.5364], ["C", "2i", 0.2031, 0.3116, 0.6539], ["C", "2i", 0.3015, 0.7341, 0.3489], ["C", "2i", 0.3145, 0.6537, 0.9644], ["C", "2i", 0.3721, 0.6819, 0.7573], ["C", "2i", 0.3835, 0.8168, 0.9479], ["C", "2i", 0.4365, 0.8413, 0.7382], ["C", "2i", 0.4419, 0.9094, 0.836], ["H", "2i", 0.0156, 0.9636, 0.1809], ["H", "2i", 0.0315, 0.1012, 0.3334], ["H", "2i", 0.0713, 0.3014, 0.5301], ["H", "2i", 0.0974, 0.1119, 0.9875], ["H", "2i", 0.133, 0.3817, 0.2849], ["H", "2i", 0.2624, 0.1799, 0.5219], ["H", "2i", 0.262, 0.3875, 0.4781], ["H", "2i", 0.265, 0.6054, 0.135], ["H", "2i", 0.267, 0.484, 0.8844], ["H", "2i", 0.3693, 0.6334, 0.6922], ["H", "2i", 0.3894, 0.8618, 0.0138], ["H", "2i", 0.477, 0.9051, 0.6604], ["H", "2i", 0.4863, 0.0203, 0.8243], ["N", "2i", 0.1702, 0.3245, 0.019], ["N", "2i", 0.2039, 0.3259, 0.7464], ["N", "2i", 0.2521, 0.5615, 0.0744], ["N", "2i", 0.3055, 0.6894, 0.262], ["N", "2i", 0.3118, 0.5921, 0.8688], ["S", "2i", 0.2924, 0.7974, 0.4717]]}}, "values": {"formation_energy_eV_per_atom": -0.01, "energy_above_hull_meV_per_atom": 201, "cohesive_energy_eV_per_atom": 4.94, "band_gap_eV": 2.82, "gap_is_direct": false, "least_direct_gap_eV": 2.86, "density_g_per_cm3": 1.41, "volume_Å3_per_atom": 9.98, "magnetic_order": "none", "covalent_groups_of_non_metals_per_formula_unit": {"C10H10N3": 1, "C2H3N": 1, "CNS": 1}, "dimensions_of_bonding": 0, "is_polar": false, "nearest_neighbours_Å": {"H–N": 1.04, "C–H": 1.08, "C–N": 1.15, "C–S": 1.63}, "neighbours": {"C1, C2, C4, C11, C12 and C13": "1 H at 1.08 Å and 2 C at 1.37 to 1.41 Å (C–C–C 118 to 120°)", "C3 and C10": "1 H at 1.08 Å, 1 N at 1.34 to 1.35 Å and 1 C at 1.37 to 1.38 Å (N–C–C 121 to 123°)", "C5 and C9": "2 N at 1.33 to 1.39 Å and 1 C at 1.40 to 1.41 Å", "C6": "3 H at 1.09 Å and 1 C at 1.44 Å", "C7": "1 N at 1.15 Å and 1 C at 1.44 Å (N–C–C 179°)", "C8": "1 N at 1.18 Å and 1 S at 1.63 Å (N–C–S 179°)", "H1, H2, H3, H4, H5, H6, H7, H10, H11, H12 and H13": "1 C at 1.08 to 1.09 Å", "H8": "1 N at 1.04 Å, facing 1 N at 1.74 Å (N–H···N 174°)", "H9": "1 N at 1.04 Å, facing 1 N at 1.78 Å (N–H···N 133°)", "N1": "2 C at 1.33 and 1.34 Å (118° apart)", "N2 and N4": "1 C at 1.15 to 1.18 Å", "N3 and N5": "1 H at 1.04 Å and 2 C at 1.35 to 1.39 Å (C–N–C 123 to 127°)", "S": "1 C at 1.63 Å"}, "lowest_mixture_of_other_formulas": [{"formula": "C", "share_of_atoms": 0.375}, {"formula": "(NH4)2S", "space_group": "Fm-3m", "share_of_atoms": 0.344, "formation_energy_eV_per_atom": -0.377, "structure_is_from": "OQMD"}, {"formula": "C3H6N6", "space_group": "P2_1/c", "share_of_atoms": 0.156, "formation_energy_eV_per_atom": -0.23}, {"formula": "NH3", "space_group": "P2_13", "share_of_atoms": 0.125, "formation_energy_eV_per_atom": -0.365, "structure_is_from": "the Materials Project"}], "energy_above_that_mixture_meV_per_atom": 201}, "measured": ["Measured at 100 K: a = 7.545 Å, b = 7.879 Å, c = 11.990 Å, α = 76.85°, β = 75.21° and γ = 81.37° (Schmitt et al., Acta Crystallographica E, 2011; COD 2231370). The relaxed volume is 4.4% smaller. In the measured cell, the relaxed fractional coordinates put every atom but H within 0.10 Å of its measured place, and every H within 0.23 Å. A measured place of H is often rough, above all where it was found with X-rays, which hardly see H and put it too near the atom that it is bonded to."], "notes_on_the_results": {"notes": ["DFT reaches this structure both by itself and after a learned potential has taken the relaxation's first steps. No distortion of lower symmetry was looked for, except any that an order of spins or orbitals brings, so the crystal may be unstable against one.", "The strongest bonds, judged by their lengths, form separate C₁₀H₁₀N₃, C₂H₃N and SCN groups, and the shortest contact between those is H–N at 1.74 Å. Between atoms other than H it is N–N at 2.78 Å.", "No moments survive from a start with parallel spins.", "The band gap is indirect, from the zone-boundary point k = (0.5, 0.5, 0.5) to a point near k = (−0.23, 0.12, 0.08). The least direct gap lies at a point near k = (−0.02, 0.11, 0.13). Here k is in the reciprocal axes of the conventional cell."]}, "run_times": {"relaxation_and_ground_state": ["The learned potential PET-MAD, first guess at the structure, which DFT may not use (64 atoms): 34 s on 4 vCPUs (Intel Xeon).", "r²SCAN+rVV10 single point, 2 runs (64 atoms, 18 k-points, spin-polarised): 13 to 14 s each on 16 vCPUs (AMD EPYC).", "r²SCAN+rVV10 relaxation, 5 runs (64 atoms): from 11 s (18 k-points, 2 steps) to 29 s (75 k-points, 2 steps) on 16 vCPUs (AMD EPYC), summing to 93 s.", "r²SCAN+rVV10 single point with band energies, 3 runs (64 atoms, 18 k-points): from 15 s (bands at 30 k-points) to 26 s (bands at 96 k-points) on 16 vCPUs (AMD EPYC), summing to 63 s.", "Together these used 51 vCPU-minutes."]}}